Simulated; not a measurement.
{"formula": "Mg5Sn2Si2", "space_group": "Cmce", "property": "Bader charges", "method": {"name": "r²SCAN, with Bader's analysis of the density", "program": "our DFT code", "known_error": "In our tests on over 100 crystals, our DFT code's and VASP's mean charges of an element differed by 0.01 e in the median, and by about 0.3 e at most, in perchlorates, where our DFT code's match a calculation with all the electrons."}, "notes": ["A Bader charge is not an oxidation state: in a salt it's usually smaller, and in an alloy it also counts how the atoms share the space.", "Our own script averages the atoms' charges, and gives any maximum of the density on a bond between two like atoms of a non-metal or metalloid to those atoms.", "Electrons between the atoms, as in an electride, count as an atom's unless the density has a maximum there.", "The values leave out spin–orbit coupling."], "values": {"mean_charges_e": {"Mg": 1.55, "Sn": -1.53, "Si": -2.34}, "mean_basin_volumes_Å3": {"Mg": 7.1, "Sn": 41.7, "Si": 36.1}}, "structure": {"cell": {"a": 16.226, "b": 6.849, "c": 6.873}, "sites": [["Mg", "4a", 0, 0, 0], ["Mg", "16g", 0.121, 0.1797, 0.3198], ["Sn", "8d", 0.2335, 0, 0], ["Si", "8f", 0, 0.1217, 0.6221]], "relaxed_in": "r²SCAN", "starting_structure": "a calculated one from the Alexandria database"}, "ground_state": {"method": "r²SCAN", "program": "our DFT code", "energy_above_hull_meV_per_atom": 102, "magnetic_order": "none"}, "run_times": {"this_property": ["Our DFT code, r²SCAN single point with Bader charges (18 atoms, 270 k-points): 20 s on 16 vCPUs (Intel Xeon)."]}}